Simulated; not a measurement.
{"formula": "Ba2MnAu3Sb4", "space_group": "P-4m2", "property": "orbital make-up of the electronic states", "method": {"name": "r²SCAN+rVV10, with Löwdin's projections of the states", "program": "our DFT code", "known_error": "In our tests on 61 crystals, our DFT code and VASP agreed within 0.05 eV on a centre and 1 point on a share nine times in ten, but another choice of orbitals often changes a share by 10 to 60% of itself, and typically moves a centre by 0.1 eV, or by 0.3 for an early metal's d and 0.7 for a metal's p."}, "notes": ["Our DFT code projects the states on free atoms' orbitals, made orthogonal by Löwdin's method, and our own script averages over energy, so counts and shares are approximate.", "A shell's centre is the mean energy of the middle 80% of its filled states, over all its element's atoms, and its marks are the means around their 10% and 90% points. Its count includes its share of the bonds, so a formally empty shell has one too.", "Energies are from the Fermi level, and states are counted down to −12 eV, or −17 for Ba 5p, Sb 5s and Sb 5p. A shell may have gaps between its marks, so its centre is a mean and needn't be a level. Weight in a distant band can pull a mark far out, and the centre too.", "Densities of states are of both spins, and are converged to about 5%, except beside narrow peaks and in dips. Those at the Fermi level are averaged over about 0.1 eV, so beside a steep edge they take in its tail.", "The rest of the states lies in shells that aren't named, such as most elements' outer s, or in no orbital, as between the atoms. Most metals' empty p shells aren't projected on, so their neighbours' counts and shares take in part of that weight.", "The empty d shell of Ba is projected on for the shares, and not for the counts.", "The d shell of Ba is wide enough to take in part of the neighbours' states, so its weight at the Fermi level can be too high.", "These states are calculated without spin–orbit coupling, which would split Au 5d, Ba 5p and Sb 5p.", "The remaining notes are on the crystal's structure and ground state.", "r²SCAN+rVV10 can give a metal moments that are too large, or that the real one lacks, and can choose the wrong order."], "values": {"filled_shells": {"Ba 5p": {"electrons_per_atom": 6.0, "centre_eV": -14.15, "lower_mark_eV": -14.3, "upper_mark_eV": -13.7}, "Mn 3d": {"electrons_per_atom": 5.5, "centre_eV": -3.72, "lower_mark_eV": -4.6, "upper_mark_eV": -1.7}, "Au 5d": {"electrons_per_atom": 9.7, "centre_eV": -5.12, "lower_mark_eV": -6.0, "upper_mark_eV": -3.4}, "Sb 5s": {"electrons_per_atom": 1.8, "centre_eV": -9.73, "lower_mark_eV": -11.3, "upper_mark_eV": -3.6}, "Sb 5p": {"electrons_per_atom": 4.0, "centre_eV": -3.37, "lower_mark_eV": -6.5, "upper_mark_eV": -0.9}}, "states_at_the_fermi_level_per_eV_per_atom": 0.14, "mean_states_per_eV_per_atom_in_ranges_from_the_fermi_level": {"−1.5 to 0 eV": 0.35, "−0.3 to 0 eV": 0.19, "0 to 0.3 eV": 0.18, "0 to 1.5 eV": 0.43}, "shares_at_the_fermi_level_percent": {"Sb 5p": 52, "Ba 5d": 13, "Au 5d": 10, "Sb 5s": 7, "Mn 3d": 6, "the rest": 12}, "states_at_the_fermi_level_per_eV_per_atom_of_its_element": {"Ba 5d": 0.089, "Mn 3d": 0.086, "Au 5d": 0.048, "Sb 5s": 0.023, "Sb 5p": 0.18}}, "structure": {"cell": {"a": 4.825, "c": 11.321}, "sites": [["Ba", "2g", 0, 0.5, 0.2506], ["Mn", "1a", 0, 0, 0], ["Au", "1b", 0.5, 0.5, 0], ["Au", "2g", 0, 0.5, 0.6313], ["Sb", "1c", 0.5, 0.5, 0.5], ["Sb", "1d", 0, 0, 0.5], ["Sb", "2g", 0, 0.5, 0.8713]], "relaxed_in": "r²SCAN+rVV10", "starting_structure": "a calculated one from the Alexandria database"}, "ground_state": {"method": "r²SCAN+rVV10", "program": "our DFT code", "energy_above_hull_meV_per_atom": 34, "magnetic_order": "antiferromagnetic"}, "notes_on_the_results": {"notes": ["Within 1.5 eV of the Fermi level the density of states, per eV and atom and averaged over about 0.1 eV, is highest (0.97) at the upper end of that range. Within 1.5 eV of the Fermi level it is lowest (0.14) at the Fermi level."]}, "run_times": {"this_property": ["Our DFT code, r²SCAN+rVV10 single point with density of states, 2 runs (20 atoms, 6×6×6 k-mesh, 10×10×10 k-mesh for the density of states, spin-polarised): 2.7 to 3.7 min each on 16 vCPUs (AMD EPYC).", "Of these, the runs added for the analysis of the shells (methods run: r²SCAN+rVV10) used 59 vCPU-minutes.", "Of these, the runs added for the analysis of the Fermi level (methods run: r²SCAN+rVV10) used 43 vCPU-minutes.", "A calculation may also rest on runs that weren't added for it."]}}